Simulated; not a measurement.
{"formula": "La3RhSi2", "space_group": "Pnma", "property": "plasma frequency and Fermi velocity", "method": {"name": "r²SCAN", "program": "The DFT code and BoltzTraP2 26.3.1", "known_error": "In our tests on 28 metals, its plasma frequencies missed the measured ones by 13% in the median and were mostly too high, most of all in the magnets Fe and FeSn, at 1.7 and 2.6 times the measured."}, "notes": ["BoltzTraP2 interpolated the bands from 1080 irreducible k-points. The sums over the Fermi surface are at 300 K, without spin–orbit coupling. The plasma frequency is Drude's, unscreened. All electrons are taken to have one mean free path λ, which isn't calculated. Correlations that make electrons heavier are left out."], "caution": "Some of these results are doubtful; see the notes after them.", "structure": {"cell": {"a": 12.226, "b": 4.41, "c": 11.64}, "sites": [["La", "4c", 0.0561, 0.25, 0.1244], ["La", "4c", 0.2209, 0.25, 0.7997], ["La", "4c", 0.3817, 0.25, 0.0534], ["Rh", "4c", 0.1275, 0.25, 0.3599], ["Si", "4c", 0.2998, 0.25, 0.4922], ["Si", "4c", 0.4773, 0.25, 0.8133]], "relaxed_in": "r²SCAN", "starting_structure": "a calculated one from the Alexandria database"}, "values": {"plasma_frequency_eV": 1.06, "rms_fermi_velocity_1e5_m_per_s": 2.48, "resistivity_times_mean_free_path_1e-16_ohm_m2": 112, "lowest_plasma_frequency_eV": 0.86, "highest_plasma_frequency_eV": 1.32, "resistivity_times_mean_free_path_along_best_axis_1e-16_ohm_m2": 78.3, "resistivity_times_mean_free_path_along_worst_axis_1e-16_ohm_m2": 151}, "ground_state": {"method": "r²SCAN", "program": "dft", "energy_above_hull_meV_per_atom": 0, "magnetic_order": "none"}, "notes_on_the_results": {"notes": ["The plasma frequency is 1.32 eV along b, 0.97 along c and 0.86 along a, with a root mean square of 1.06. On their own k-mesh, these sums have 0.18 states per eV and atom at the Fermi level.", "The resistivity times λ is 78.3 × 10⁻¹⁶ Ω m² along b, 137 along c and 151 along a, with a harmonic mean of 112.", "In this method it has few carriers, whose number rests on a slight overlap of the bands, so these figures are only rough."]}, "run_times": {"this_property": ["r²SCAN single point with band energies, 10 runs (24 atoms, 84 k-points): from 17 s (bands at 32 k-points) to 3.2 min (bands at 540 k-points) on 16 vCPUs, summing to 17 min.", "BoltzTraP2, band interpolation and Boltzmann transport, 5 runs (24 atoms): from 3 s (16 bands, 32 irreducible k-points) to 10 s (17 bands, 1,080 irreducible k-points) on 4 vCPUs (Intel Xeon), summing to 25 s.", "Together these used 4.7 vCPU-hours."]}}